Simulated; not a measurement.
{"formula": "Si", "space_group": "C2/m", "property": "effective masses", "method": {"name": "r²SCAN without spin–orbit coupling or phonons, as the bare bands' conductivity masses, averaged over each edge's carriers at 300 K", "program": "The DFT code and BoltzTraP2 26.3.1"}, "notes": ["A carrier's mass is the harmonic mean over directions.", "The distance to the next band is the least at one k-point, among the states within 0.1 eV of the edge.", "Coordinates of k are in the reciprocal axes of the conventional cell."], "caution": "Some of these results are doubtful; see the notes after them.", "structure": {"cell": {"a": 13.846, "b": 3.847, "c": 6.338, "beta": 96.8}, "sites": [["Si", "4i", 0.0556, 0, 0.3743], ["Si", "4i", 0.2128, 0, 0.5575], ["Si", "4i", 0.273, 0, 0.9146], ["Si", "4i", 0.441, 0, 0.8465]], "relaxed_in": "r²SCAN", "starting_structure": "a calculated one from the Alexandria database"}, "values": {"electron_mass_mₑ": 0.29, "electron_masses_by_direction_mₑ": {"along b": 0.15, "at 11° from [101]": 0.34, "at 30° from [10−1]": 2.0}, "electron_density_of_states_mass_mₑ": 0.53, "effective_density_of_conduction_states_at_300_K_per_cm3": 9.8e+18, "conduction_bottom_at": "zone-boundary point k = (1, 0, −0.5)", "distance_to_the_next_conduction_band_eV": 0.95, "hole_mass_mₑ": 0.29, "hole_masses_by_direction_mₑ": {"at 19° from c": 0.2, "at 19° from the normal to the bc plane": 0.28, "along b": 0.57}, "hole_density_of_states_mass_mₑ": 0.29, "effective_density_of_valence_states_at_300_K_per_cm3": 4e+18, "valence_top_at": "Γ", "distance_to_the_next_valence_band_eV": 0.32}, "measured": ["Measured on Si (phase not stated): electron mass 0.19 m_e (lowest value of the anisotropic mass).", "Measured on Si (phase not stated): electron mass 0.19 m_e (light electrons (smaller of two masses)).", "Measured on Si (Fd-3m): electron mass 0.26 mₑ (a conductivity mass).", "Measured on Si (Fd-3m): hole mass 0.5 m_e (single effective mass).", "Measured on Si (diamond, Fd-3m): hole mass 0.52 m_e (300 K).", "Measured on Si (Fd-3m): hole mass 0.52 m_e.", "Measured on Si (Fd-3m): hole mass 0.49 m_e (300 K).", "Measured on Si (phase not stated): hole mass 0.16 m_e (lowest hole mass)."], "ground_state": {"method": "r²SCAN", "program": "dft", "energy_above_hull_meV_per_atom": 82, "magnetic_order": "none"}, "notes_on_the_results": {"notes": ["The gap of these bands, 0.42 eV, is well under HSE06's with spin–orbit coupling, 0.81, so a light band's mass is probably too light.", "The remaining notes are on the crystal's structure and ground state.", "Another structure of this formula, a measured one (COD 4104917) in space group Fd-3m, lies 82 meV per atom below the crystal.", "In r²SCAN, a gap as narrow as this crystal's is often half the real one, or less."], "on_the_method": {"known_error": "These bands' gap is far from HSE06's, which our tests don't cover, and a light band's mass can then be off by a factor of two or more."}}, "run_times": {"this_property": ["r²SCAN single point with band energies (8 atoms, 162 k-points, bands at 104 k-points): 12 s on 4 vCPUs (AMD EPYC).", "r²SCAN single point with band energies, 4 runs (8 atoms, 162 k-points): from 6 s (bands at 260 k-points) to 9 s (bands at 282 k-points) on 16 vCPUs (AMD EPYC), summing to 28 s.", "BoltzTraP2, band interpolation and Boltzmann transport (8 atoms, 3 bands, 610 irreducible k-points): 7 s on 4 vCPUs (Intel Xeon).", "Together these used 8.7 vCPU-minutes."]}}